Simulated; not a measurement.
{"formula": "Y2Ni5Si4", "space_group": "Fmmm", "property": "optical response and colour of a metal", "method": {"name": "r²SCAN", "program": "dft", "known_error": "In our tests on 21 metals, its reflectance near 633 nm missed the measured one by 4 percentage points in the median, but by 19 to 28 in copper, TiN and AuAl₂, and in an earlier test by 38 in VN."}, "notes": ["The spectrum is that of independent particles, without local fields or spin–orbit coupling. The free electrons' damping isn't calculated, but taken as 0.1 eV. The transitions between bands are smeared by 0.1 eV, and their lifetimes, which would smooth peaks and dips, are left out.", "A reflectance is a flat surface's at normal incidence, and the colour is that of its mirror reflection in daylight. They and ε are means over polarisations. The film is free-standing and has that mean ε, and the sunlight is AM1.5G. The sphere is far smaller than the wavelength, and a value for a range is a mean over photon energy.", "The lowest plasmon is taken as the first energy at which ε₁ rises through zero with an ε₂ under 2, or under 5 if that zero is sharp. The strongest peak of energy loss can lie far higher. Over 8 eV ε₁ often grazes zero, so the plasmon can be many eV wide, and another zero could have counted. Its energy hasn't been tested against measurement."], "structure": {"cell": {"a": 5.309, "b": 9.209, "c": 13.159}, "sites": [["Y", "8i", 0, 0, 0.3603], ["Ni", "4a", 0, 0, 0], ["Ni", "8e", 0.25, 0.25, 0], ["Ni", "8f", 0.25, 0.25, 0.25], ["Si", "16m", 0, 0.1512, 0.1317]], "relaxed_in": "r²SCAN", "starting_structure": "a calculated one from the Alexandria database"}, "values": {"unscreened_plasma_energy_of_free_electrons_eV": 3.78, "least_unscreened_plasma_energy_over_polarisations_eV": 3.43, "polarisation_of_plasmon_and_onset": "along a", "lowest_plasmon_eV": 17.44, "interband_onset_eV": null, "reflectance_percent": {"450 nm": 39, "550 nm": 36, "633 nm": 41, "650 nm": 44}, "permittivity_at_633_nm": {"ε1": 0.47, "ε2": 8.7}, "interband_ε2": {"0.5 eV": 88, "0.75 eV": 40, "1 eV": 29, "1.25 eV": 15, "1.5 eV": 12, "2 eV": 8.5, "3 eV": 11, "5 eV": 8.7}, "colour_CIELAB": {"L*": 68, "a*": 3, "b*": -2, "C*": 4}, "sunlight_absorbed_by_an_opaque_piece_percent": 46, "daylight_through_a_10_nm_film_percent": 43, "width_of_hyperbolic_range_eV": 0.0, "absorption_of_a_small_sphere_in_water_um2_per_um3": {"400 to 700 nm": 18, "700 to 1350 nm": 8.4}, "mean_interband_ε2_from_800_to_2500_nm": 31}, "ground_state": {"method": "r²SCAN", "program": "dft", "energy_above_hull_meV_per_atom": 103, "magnetic_order": "none"}, "notes_on_the_results": {"notes": ["The free electrons' plasma energy is 3.78 eV (4.1 along a, 3.4 along b and 3.8 along c). The plasmon is given for light polarised along a, where the crystal conducts best. That polarisation's ε₁ first rises through zero at 1.57 eV, but with an ε₂ of 10 that is too damped to count as a plasmon. The lowest zero that is sharp, or has little loss, is the plasmon at 17.44 eV.", "Up to 8 eV, the mean ε₂ of the transitions between bands has a local peak of 11 at 2.9 eV. For light polarised along a, the ε₂ of the transitions between bands is already over 1 at 0.3 eV, the lowest energy that is looked at, so no onset is given. A clear window, in which it stays under 1 just above the plasmon, is looked for only where the plasmon lies under 5 eV.", "At 633 nm, by axis, ε is 3.0 + 9.0i along a, 2.5 + 9.3i along b and −4.1 + 7.8i along c. Depending on the polarisation, it reflects 35% along a, 37% along b and 52% along c, a contrast of 17 points.", "Between 0.5 and 5 eV, a small sphere of it in water absorbs with its most prominent peak at 1.97 eV, where its cross-section for each volume is 19 μm² per μm³ and ε is −3.8 + 7.8i for the polarisation that absorbs most. By 5 eV that cross-section has risen further, to 47. The sphere's plasmon needs ε₁ near −3.5 and a small ε₂.", "From 4.45 eV to 5.35 eV, ε₁ is negative for one polarisation and positive for another, and that is the widest of several such stretches. But to count as hyperbolic it has to be larger in size than ε₂ in both, and no such range is 0.05 eV wide. Within that stretch it comes nearest at 4.92 eV, where ε is 3.0 + 9.3i along a, 2.0 + 8.7i along b and −1.2 + 8.4i along c."]}, "run_times": {"this_property": ["r²SCAN single point with independent-particle optics (11 atoms, 8×8×8 k-mesh, 152 bands, k·p interpolation between the k-points): 5.0 min on 4 vCPUs (Intel Xeon)."]}}